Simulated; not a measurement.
{"formula": "Pd2PtAg", "space_group": "Cmmm", "property": "orbital make-up of the electronic states", "method": {"name": "r²SCAN, with Löwdin's projections of the states", "program": "our DFT code", "known_error": "In our tests on 61 crystals, our DFT code and VASP agreed within 0.05 eV on a centre and 1 point on a share nine times in ten, but another choice of orbitals often changes a share by 10 to 60% of itself, and typically moves a centre by 0.1 eV, or by 0.3 for an early metal's d and 0.7 for a metal's p."}, "notes": ["Our DFT code projects the states on free atoms' orbitals, made orthogonal by Löwdin's method, and our own script averages over energy, so counts and shares are approximate.", "A shell's centre is the mean energy of the middle 80% of its filled states, over all its element's atoms, and its marks are the means around their 10% and 90% points. Its count includes its share of the bonds, so a formally empty shell has one too.", "Energies are from the Fermi level, and states are counted down to −12 eV. A shell may have gaps between its marks, so its centre is a mean and needn't be a level. Weight in a distant band can pull a mark far out, and the centre too.", "Densities of states are of both spins, and are converged to about 5%, except beside narrow peaks and in dips. Those at the Fermi level are averaged over about 0.1 eV, so beside a steep edge they take in its tail.", "The rest of the states lies in shells that aren't named, such as most elements' outer s, or in no orbital, as between the atoms. Most metals' empty p shells aren't projected on, so their neighbours' counts and shares take in part of that weight.", "These states are calculated without spin–orbit coupling, which would split Pt 5d."], "structure": {"cell": {"a": 5.629, "b": 7.932, "c": 2.767}, "sites": [["Pd", "4e", 0.25, 0.25, 0], ["Pt", "2c", 0.5, 0, 0.5], ["Ag", "2d", 0, 0, 0.5]], "relaxed_in": "r²SCAN", "starting_structure": "a calculated one, made by putting other elements into a structure from the Materials Project or the Crystallography Open Database and relaxing it with the learned potential PET-OMat"}, "values": {"filled_shells": {"Pd 4d": {"electrons_per_atom": 9.3, "centre_eV": -2.38, "lower_mark_eV": -4.8, "upper_mark_eV": -0.6}, "Pt 5d": {"electrons_per_atom": 9.0, "centre_eV": -2.86, "lower_mark_eV": -5.1, "upper_mark_eV": -0.6}, "Ag 4d": {"electrons_per_atom": 9.8, "centre_eV": -4.17, "lower_mark_eV": -5.5, "upper_mark_eV": -1.8}}, "states_at_the_fermi_level_per_eV_per_atom": 1.02, "mean_states_per_eV_per_atom_in_ranges_from_the_fermi_level": {"−1.5 to 0 eV": 1.62, "−0.3 to 0 eV": 1.1, "0 to 0.3 eV": 0.8, "0 to 1.5 eV": 0.37}, "shares_at_the_fermi_level_percent": {"Pd 4d": 59, "Pt 5d": 32, "Ag 4d": 2, "the rest": 8}, "states_at_the_fermi_level_per_eV_per_atom_of_its_element": {"Pd 4d": 1.2, "Pt 5d": 1.31, "Ag 4d": 0.069}}, "ground_state": {"method": "r²SCAN", "program": "our DFT code", "energy_above_hull_meV_per_atom": 0, "magnetic_order": "none"}, "notes_on_the_results": {"notes": ["Within 1.5 eV of the Fermi level the density of states, per eV and atom and averaged over about 0.1 eV, is highest (2.31) at −0.75 eV. Within 1.5 eV of the Fermi level it is lowest (0.25) at +0.85 eV."]}, "run_times": {"this_property": ["Our DFT code, r²SCAN single point with density of states (4 atoms, 832 k-points, 4,704-point k-mesh for the density of states): 35 s on 4 vCPUs (AMD EPYC)."]}}